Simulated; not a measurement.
{"formula": "Nd2Ta2O7Cl2", "space_group": "C2/m", "property": "phonon spectrum", "method": {"name": "harmonic phonons by finite displacements in r²SCAN", "program": "Our DFT code for the forces and phonopy 4.13 for the interpolation, with our own scripts for the force constants and sums", "known_error": "In our tests of r²SCAN on insulators without moments, the highest optical frequency at Γ, without any longitudinal shift, was typically 1.3% from the measured one (91 crystals) and the entropy at 298 K 1.2% (62), with nine in ten within about 6 and 4%, but one soft polar mode was 30% too low."}, "notes": ["The force constants are from frozen waves at 6 distinct wavevectors, on a superlattice that is at least 7 Å across.", "The LO–TO splitting is from Born charges and ε∞ found by perturbation theory in our DFT code with r²SCAN.", "The optical frequencies at Γ are without the shift of the longitudinal modes.", "The sums over the modes are given whether or not the crystal survives to each temperature, and leave out anharmonicity and thermal expansion.", "The sums also lack the part of the 4f electrons that are held in the core.", "An instability between the calculated wavevectors could be missed, as could a weak one to a uniform strain.", "The Debye temperature is that of a Debye spectrum with the same mean frequency, and can lie far from the usual one, which rests on the sound waves.", "The dispersion's lines are in the reciprocal axes of the conventional cell, and run from Γ up to the wave that doubles the primitive cell. A point with * is interpolated, which is least sure for the lowest branches, and can make a real mode imaginary. At ζ = 0 the longitudinal modes have their shift for that direction. On a superlattice under 10 Å across, a low mode with * can be off by half or more, as one was in our test of HfVGe. Here the interpolation may well make the lowest modes too soft.", "Wavevectors q are in the reciprocal axes of the conventional cell.", "Our tests of these vibrations against measurement had no crystal with a partly filled 4f shell in the core.", "The values leave out spin–orbit coupling.", "The remaining notes are on the crystal's structure and ground state.", "Nd is calculated as trivalent, with its 4f electrons held in the core, so their moment and levels are left out. Its PAW file is pslibrary's, regenerated with an added f projector that was set by agreement with VASP.", "The gap in r²SCAN is usually too narrow, but the 4f levels that are left out, above all Pr's and Tb's, can really lie inside a wide gap, and make the real one narrower still.", "The ground state's values with spin–orbit coupling are our DFT code's without it, plus the changes that VASP finds in r²SCAN, since our DFT code can't add it with our PAW files that hold 4f electrons in the core."], "caution": "Some of these results are doubtful; see the notes after them.", "values": {"has_imaginary_modes": false, "highest_frequency_cm-1": 926, "optical_frequencies_at_gamma_cm-1": [64, 98, 100, 117, 118, 129, 164, 169, 184, 185, 197, 208, 211, 219, 225, 226, 236, 254, 292, 296, 305, 323, 331, 346, 357, 375, 380, 412, 464, 499, 554, 575, 631, 636, 693, 856], "highest_longitudinal_frequency_at_gamma_cm-1": 907, "frequencies_at_zone_boundary_cm-1": {"q = (0, 0, 1/2)": [45, 48, 63, 83, 102, 106, 107, 111, 149, 161, 168, 169, 178, 196, 198, 218, 231, 235, 246, 258, 260, 272, 296, 300, 317, 337, 346, 361, 372, 386, 450, 473, 532, 557, 572, 625, 666, 750, 895], "q = (1, 0, 0)": [56, 57, 59, 67, 96, 96, 103, 118, 135, 171, 172, 174, 186, 190, 199, 220, 223, 227, 242, 244, 263, 271, 295, 318, 323, 333, 341, 378, 383, 383, 406, 464, 551, 576, 629, 636, 676, 693, 866], "q = (1, 0, 1/2)": [58, 58, 62, 76, 97, 105, 109, 128, 141, 155, 172, 181, 187, 193, 202, 216, 223, 224, 251, 256, 262, 278, 295, 300, 313, 336, 344, 378, 381, 407, 423, 450, 554, 556, 574, 626, 678, 755, 893], "q = (1/2, 1/2, 0)": [72, 107, 109, 114, 123, 124, 149, 167, 173, 176, 180, 190, 202, 208, 218, 223, 224, 226, 240, 244, 250, 252, 304, 307, 320, 350, 371, 382, 439, 446, 451, 474, 537, 576, 608, 637, 657, 876, 911], "q = (1/2, 1/2, 1/2)": [99, 100, 104, 112, 124, 131, 153, 157, 177, 182, 184, 192, 192, 206, 211, 213, 219, 230, 233, 245, 263, 283, 305, 311, 318, 331, 383, 384, 429, 444, 453, 471, 535, 569, 614, 634, 666, 871, 926]}, "dispersion_cm-1": {"(ζ, 0, 0)": {"ζ = 0": [0, 0, 0, 64, 98, 100, 117, 118, 129, 165, 169, 184, 197, 198, 208, 217, 219, 226, 234, 236, 264, 292, 296, 305, 323, 337, 346, 357, 375, 400, 415, 464, 554, 575, 631, 636, 670, 693, 866], "ζ = 1/2*": [29, 35, 54, 63, 91, 97, 118, 122, 127, 169, 170, 178, 191, 194, 201, 221, 223, 225, 236, 240, 264, 282, 295, 312, 321, 337, 342, 370, 376, 397, 408, 464, 553, 575, 631, 635, 673, 693, 866], "ζ = 1": [56, 57, 59, 67, 96, 96, 103, 118, 135, 171, 172, 174, 186, 190, 199, 220, 223, 227, 242, 244, 263, 271, 295, 318, 323, 333, 341, 378, 383, 383, 406, 464, 551, 576, 629, 636, 676, 693, 866]}, "(0, ζ, 0)": {"ζ = 0": [0, 0, 0, 64, 100, 109, 117, 118, 129, 164, 176, 184, 185, 197, 208, 211, 225, 226, 236, 254, 280, 296, 305, 323, 331, 344, 357, 375, 380, 412, 443, 464, 499, 554, 631, 636, 693, 743, 856], "ζ = 1/2*": [72, 104, 112, 116, 121, 125, 148, 168, 172, 177, 179, 191, 200, 210, 217, 221, 224, 226, 241, 244, 251, 252, 302, 310, 323, 346, 371, 383, 439, 449, 452, 467, 538, 577, 608, 637, 657, 876, 911], "ζ = 1": [56, 57, 59, 67, 96, 96, 103, 118, 135, 171, 172, 174, 186, 190, 199, 220, 223, 227, 242, 244, 263, 271, 295, 318, 323, 333, 341, 378, 383, 383, 406, 464, 551, 576, 629, 636, 676, 693, 866]}, "(0, 0, ζ)": {"ζ = 0": [0, 0, 0, 64, 98, 102, 117, 118, 129, 165, 169, 184, 186, 197, 208, 219, 222, 226, 236, 254, 276, 292, 296, 305, 323, 331, 346, 357, 375, 389, 464, 471, 521, 554, 575, 631, 693, 702, 907], "ζ = 1/4*": [30, 34, 64, 71, 93, 99, 113, 115, 131, 169, 172, 175, 183, 196, 203, 223, 227, 228, 234, 256, 272, 280, 296, 302, 318, 336, 346, 359, 375, 387, 455, 474, 527, 556, 574, 627, 674, 732, 901], "ζ = 1/2": [45, 48, 63, 83, 102, 106, 107, 111, 149, 161, 168, 169, 178, 196, 198, 218, 231, 235, 246, 258, 260, 272, 296, 300, 317, 337, 346, 361, 372, 386, 450, 473, 532, 557, 572, 625, 666, 750, 895]}}, "density_of_states": {"bin_width_cm-1": 50, "percent_of_modes": [1, 7, 11, 15, 16, 8, 9, 5, 6, 4, 2, 3, 5, 2, 0, 1, 1, 2, 1]}, "mean_frequency_cm-1": 315, "mean_frequency_by_element_cm-1": {"Nd": 139, "Ta": 186, "O": 437, "Cl": 194}, "debye_temperature_of_the_mean_frequency_K": 605, "widest_gap_cm-1": 0, "zero_point_energy_meV_per_atom": 58.6, "vibrational_free_energy_meV_per_atom": {"50 K": 58, "100 K": 57, "200 K": 46, "298 K": 26, "600 K": -70, "1000 K": -254}, "vibrational_entropy_J_per_K_mol_atoms": {"50 K": 1.5, "100 K": 5.9, "200 K": 15.0, "298 K": 22.4, "600 K": 37.8, "1000 K": 50.1}, "isochoric_heat_capacity_J_per_K_mol_atoms": {"50 K": 3.4, "100 K": 9.6, "200 K": 16.8, "298 K": 20.1, "600 K": 23.4, "1000 K": 24.4}, "isochoric_specific_heat_at_298_K_J_per_g_K": 0.314, "mean_on_site_force_constant_N_per_m": {"Nd": 199, "Ta": 511, "O": 215, "Cl": 84}, "rms_displacement_along_one_axis_at_298_K_Å": null, "rms_displacement_along_one_axis_at_0_K_Å": null, "rms_displacement_by_axis_at_298_K_Å": null}, "structure": {"cell": {"a": 15.408, "b": 3.923, "c": 6.912, "beta": 113.61}, "sites": [["Nd", "4i", 0.3085, 0, 0.3358], ["Ta", "4i", 0.0344, 0, 0.2977], ["O", "2a", 0, 0, 0], ["O", "4i", 0.0809, 0, 0.6528], ["O", "4i", 0.1741, 0, 0.4298], ["O", "4i", 0.4553, 0, 0.6638], ["Cl", "4i", 0.3219, 0, 0.9333]], "relaxed_in": "r²SCAN", "starting_structure": "a calculated one from the Materials Project"}, "ground_state": {"method": "r²SCAN", "program": "our DFT code", "energy_above_hull_meV_per_atom": 0, "magnetic_order_without_4f_moments": "none"}, "notes_on_the_results": {"notes": ["No mode is imaginary at the wavevectors that were calculated. Between them the interpolation dips to 17i cm⁻¹ in a few modes, which is probably its own error. Calculated directly at q = (1/8, 1/8, 0), where it gave 6i, the lowest mode is 31 cm⁻¹.", "The zone's boundary is listed only where a wave doubles the cell. The softest mode there has 46% of its kinetic energy on Ta, 40% on Nd and 12% on O, and moves the atoms mostly along a.", "The spectrum has no gap wider than 6 cm⁻¹.", "The displacements are unsettled and may be far off, and the sums at 50 to 200 K are less sure than the rest, since they rest on the longest waves, which the interpolation makes too soft."]}, "run_times": {"this_property": ["Our DFT code, r²SCAN single point, 30 runs (13 atoms): from 17 s to 26 s (both of those: 72 k-points) on 4 vCPUs (AMD EPYC), summing to 12 min.", "Our DFT code, r²SCAN single point, 104 runs: from 12 s (26 atoms, 36 k-points) to 92 s (104 atoms, 12 k-points) on 16 vCPUs (AMD EPYC), summing to 45 min.", "Our DFT code, r²SCAN DFPT permittivity and Born charges with their ground state (13 atoms, 48 k-points, 96-point k-mesh for the field's response in a reduced basis, 720-point k-mesh for the sum of the electric susceptibility): 2.0 min on 16 vCPUs (AMD EPYC).", "phonopy, phonon spectrum and thermal properties from given force constants (13 atoms): 15 s on 4 vCPUs (Intel Xeon).", "phonopy, phonon density of states from given force constants (13 atoms): 7 s on 4 vCPUs (Intel Xeon).", "phonopy, phonon dispersion from given force constants (13 atoms): 1 s on 4 vCPUs (Intel Xeon).", "Together these used 13 vCPU-hours."]}}